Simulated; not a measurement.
{"formula": "K2Pd(NO3)4", "space_group": "P2_1/c", "property": "spin–orbit splittings at the band edges", "method": {"name": "r²SCAN with spin–orbit coupling", "program": "dft", "known_error": "In our tests on 11 semiconductors with no atom heavier than tellurium, r²SCAN's split-off energies were typically 5% under the measured ones (in Carrier and Wei, arXiv:cond-mat/0403409), while its gaps are usually too narrow, and its spin splittings have had only one test against measurement (Sakano et al., arXiv:1205.3005)."}, "notes": ["The bands, and so the gap, were made self-consistent with spin–orbit coupling, with no atom moved.", "The crystal has an inversion, which with time reversal keeps every level twofold, so no band's spins are split.", "Coordinates of k are in the reciprocal axes of the conventional cell.", "The remaining notes are on the crystal's structure and ground state.", "In our tests on compounds of Rh, Ir, Pd, Pt or Au with oxygen or a halogen, the gap in r²SCAN was typically 30 to 50% narrower than HSE06's, which may itself be too wide."], "structure": {"cell": {"a": 7.917, "b": 7.527, "c": 9.535, "beta": 99.78}, "sites": [["K", "4e", 0.3495, 0.0672, 0.6677], ["Pd", "2a", 0, 0, 0], ["N", "4e", 0.185, 0.0467, 0.2831], ["N", "4e", 0.3239, 0.6451, 0.4656], ["O", "4e", 0.0906, 0.5715, 0.8106], ["O", "4e", 0.1616, 0.1195, 0.1566], ["O", "4e", 0.2018, 0.5426, 0.402], ["O", "4e", 0.3076, 0.1072, 0.3681], ["O", "4e", 0.3131, 0.7133, 0.5804], ["O", "4e", 0.4463, 0.6656, 0.4024]], "relaxed_in": "r²SCAN", "starting_structure": "a calculated one from the Materials Project"}, "values": {"r²SCAN_gap_without_the_coupling_eV": 2.36, "r²SCAN_gap_with_the_coupling_eV": 2.34, "valence_top_at": "Γ", "conduction_bottom_at": "near k = (0.42, 0, −0.42)", "valence_spin_splitting_meV": 0, "valence_spin_splitting_coefficient_α_eV_Å": 0, "conduction_spin_splitting_meV": 0, "conduction_spin_splitting_coefficient_α_eV_Å": 0}, "ground_state": {"method": "r²SCAN", "program": "dft", "energy_above_hull_meV_per_atom": 0, "magnetic_order": "none"}, "notes_on_the_results": {"notes": ["Without the coupling, neither edge is a threefold level that lies clear of the other bands, so no split-off energy is given."]}, "run_times": {"this_property": ["r²SCAN+SOC single point with band energies (38 atoms, 3×3×3 k-mesh, with a search for the band edges over many further k-points): 51 s on 16 vCPUs (Intel Xeon)."]}}